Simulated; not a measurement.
{"formula": "Ca3C3Se", "space_group": "P1", "property": "Bader charges", "method": {"name": "r²SCAN, with Bader's analysis of the density", "program": "our DFT code", "known_error": "In our tests on over 100 crystals, our DFT code's and VASP's mean charges of an element differed by 0.01 e in the median, and by about 0.3 e at most, in perchlorates, where our DFT code's match a calculation with all the electrons."}, "notes": ["Sites are numbered by element in the order of the structure's list, and are given only where an element's atoms differ by 0.05 e or more.", "A Bader charge is not an oxidation state: in a salt it's usually smaller, and in an alloy it also counts how the atoms share the space.", "Our own script averages the atoms' charges, and gives any maximum of the density on a bond between two like atoms of a non-metal or metalloid to those atoms."], "caution": "The crystal's structure or ground state is in some doubt; see the notes after the results.", "values": {"mean_charges_e": {"Ca": 1.46, "C": -0.96, "Se": -1.5}, "charges_of_unlike_sites_e": {"C1": -0.94, "C2": -1.13, "C3": -0.8}, "mean_basin_volumes_Å3": {"Ca": 13.8, "C": 16.8, "Se": 35.4}}, "structure": {"cell": {"a": 3.883, "b": 5.517, "c": 6.851, "alpha": 101.23, "beta": 106.39, "gamma": 108.14}, "sites": [["Ca", "1a", 0, 0, 0], ["Ca", "1a", 0.0215, 0.3741, 0.6708], ["Ca", "1a", 0.5132, 0.6645, 0.3814], ["C", "1a", 0.2139, 0.8382, 0.6595], ["C", "1a", 0.2653, 0.0049, 0.5422], ["C", "1a", 0.3083, 0.1619, 0.42], ["Se", "1a", 0.7444, 0.4644, 0.0339]], "relaxed_in": "r²SCAN", "starting_structure": "a calculated one from the Open Quantum Materials Database"}, "ground_state": {"method": "r²SCAN", "program": "our DFT code", "energy_above_hull_meV_per_atom": 104, "magnetic_order": "none"}, "notes_on_the_results": {"notes": ["The remaining notes are on the crystal's structure and ground state.", "Another structure of this formula, one from OQMD in space group P-6m2, lies 10 meV per atom below the crystal.", "At its size, the gap in r²SCAN is typically 20 to 40% too narrow, by our tests, and can be under half the real one."]}, "run_times": {"this_property": ["Our DFT code, r²SCAN single point with Bader charges (7 atoms, 336 k-points): 50 s on 4 vCPUs (Intel Xeon)."]}}